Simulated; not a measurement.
{"formula": "KCl", "space_group": "Fm-3m", "property": "relaxed structure and ground state", "method": {"name": "HSEsol", "program": "dft", "in_general": "The crystal is relaxed with density functional theory in a plane-wave PAW code, using HSEsol, a hybrid of PBEsol with a quarter of exact exchange at short range, with spin. DFT starts from a learned potential's guess (PET-MAD or PET-OMat) where that lies near the starting structure, and from the starting structure too where the guess goes far. A few collinear magnetic orders are tried wherever a moment survives, and the relaxation keeps the starting symmetry unless such an order lowers it. All this is at 0 K, for perfectly ordered crystals, without zero-point energy, spin–orbit coupling, a Hubbard U or long-range dispersion forces. Here r²SCAN relaxes each crystal first and searches its magnetic orders. HSEsol then relaxes it again on a coarser k-mesh, and its energy is corrected to the usual mesh by the change that r²SCAN shows between the two. In HSE06, where we tested it, that leaves an error of about 2 meV per atom in an insulator, and up to 20 in a metal. Where both functionals give a crystal no moments and a gap of over 0.15 eV, and r²SCAN shows that the coarser mesh displaces its structure, that is corrected in the same way.", "caveats": ["HSEsol keeps HSE06's screening length, which HSE06's authors chose partly by its agreement with 13 solids' measured band gaps, and this crystal may have been among them."]}, "structure": {"cell": {"a": 6.24}, "sites": [["K", "4a", 0, 0, 0], ["Cl", "4b", 0.5, 0.5, 0.5]], "relaxed_in": "HSEsol", "starting_structure": "a measured one from the Crystallography Open Database", "before_relaxation": {"space_group": "Fm-3m", "cell": {"a": 6.288}, "sites": [["K", "4a", 0, 0, 0], ["Cl", "4b", 0.5, 0.5, 0.5]]}}, "values": {"volume_Å3_per_atom": 30.37, "density_g_per_cm3": 2.04, "formation_energy_eV_per_atom": -2.099, "band_gap_eV": 6.45, "least_direct_gap_eV": 6.45, "magnetic_order": "none"}, "measured": ["Measured at 298 K: a = 6.288 Å (Walker et al., American Mineralogist 89, 204, 2004; COD 9003112). The relaxed volume is 2.3% smaller."], "notes_on_the_results": {"notes": ["Relaxed KCl: space group Fm-3m, 2 atoms in the primitive cell, 30.37 Å³ per atom, 2.04 g/cm³", "Neighbours: K has 6 Cl at 3.12 Å [KCl₆ octahedron]. Cl has 6 K at 3.12 Å.", "Formation energy: −2.099 eV per atom, from bcc K (space group Im-3m) and Cl₂ molecules.", "Magnetism: no moments.", "r²SCAN had relaxed the crystal to 31.12 Å³ per atom.", "Band gap (HSEsol): 6.45 eV, direct, at Γ. On this structure r²SCAN's gap is 5.92 eV, and direct."]}, "run_times": {"this_calculation": ["r²SCAN single point, 4 runs (2 atoms): from 1 s to 3 s (both of those: 9×9×9 k-mesh) on 4 vCPUs, summing to 8 s.", "r²SCAN relaxation (2 atoms, 5×5×5 k-mesh, 3 steps): 2 s on 4 vCPUs (Intel Xeon Platinum 8488C).", "HSEsol relaxation (2 atoms, 4×4×4 k-mesh, 4 steps): 18 s on 16 vCPUs (Intel Xeon).", "r²SCAN single point with band energies, 2 runs (2 atoms, 5×5×5 k-mesh): 2 s (bands at 2 k-points) and 3 s (bands at 45 k-points) on 4 vCPUs (Intel Xeon).", "HSEsol single point (2 atoms, 5×5×5 k-mesh): 2 s on 16 vCPUs (Intel Xeon).", "Together these used 6.3 vCPU-minutes."]}}